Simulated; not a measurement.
{"formula": "NaLiCaI4", "space_group": "Imma", "property": "relaxed structure and formation energy", "method": {"name": "r²SCAN+rVV10", "program": "our DFT code"}, "notes": ["A learned potential took the relaxation's first steps, and DFT finished it. No distortion of lower symmetry was looked for, except any that an order of spins or orbitals brings, so the crystal may be unstable against one.", "The values with spin–orbit coupling rest on a further run, with no atom moved. All the others leave it out. In our tests on six compounds, our DFT code and VASP differed by 0.01 eV per atom on average in the coupling's effect on the formation energy.", "The hull is built from a list of measured and predicted phases of these elements, in the same method. Most of those were relaxed by a learned potential and then loosely by DFT, which in a few left the potential's cell as it was.", "A label such as I1 counts that element's sites, in the structure's order.", "The formation energy is relative to bcc Na, bcc Li, fcc Ca and solid I₂.", "Our list of phases has no other structure of this formula, so none was compared.", "The gap of a halide in r²SCAN+rVV10 is typically 25 to 35% too narrow, by our tests.", "With spin–orbit coupling a gap in r²SCAN+rVV10 is usually too narrow, so it needn't be nearer the real one than the gap without."], "structure": {"cell": {"a": 8.859, "b": 9.054, "c": 12.659}, "sites": [["Na", "4c", 0.25, 0.25, 0.25], ["Li", "4e", 0, 0.25, 0.639], ["Ca", "4a", 0, 0, 0], ["I", "8h", 0, 0.0045, 0.2449], ["I", "8i", 0.2471, 0.25, 0.9984]], "relaxed_in": "r²SCAN+rVV10", "before_relaxation": {"source": "a calculated one from the Alexandria database", "space_group": "Imma", "cell": {"a": 8.973, "b": 9.212, "c": 12.945}, "sites": [["Na", "4c", 0.25, 0.25, 0.25], ["Li", "4e", 0, 0.25, 0.64], ["Ca", "4a", 0, 0, 0], ["I", "8h", 0, 0.0028, 0.2421], ["I", "8i", 0.2449, 0.25, 0.9984]]}}, "values": {"formation_energy_eV_per_atom": -1.589, "energy_above_hull_meV_per_atom": 14, "cohesive_energy_eV_per_atom": 3.13, "band_gap_eV": 4.18, "gap_is_direct": true, "least_direct_gap_eV": 4.18, "density_g_per_cm3": 3.78, "volume_Å3_per_atom": 36.26, "magnetic_order": "none", "formation_energy_with_spin_orbit_eV_per_atom": -1.572, "band_gap_with_spin_orbit_eV": 3.89, "least_direct_gap_with_spin_orbit_eV": 3.89, "dimensions_of_bonding": 3, "is_polar": false, "nearest_neighbours_Å": {"Li–I": 2.73, "Ca–I": 3.1, "Na–I": 3.14}, "neighbours": {"Na": "6 I (4 at 3.14 and 2 at 3.19 Å) [NaI₆ octahedron]", "Li": "4 I (2 at 2.73 and 2 at 2.84 Å) [LiI₄ tetrahedron, angles 104 to 115°]", "Ca": "6 I (2 at 3.10 and 4 at 3.15 Å) [CaI₆ octahedron]", "I1": "1 Li at 2.73 Å, 1 Ca at 3.10 Å and 2 Na at 3.14 Å", "I2": "1 Li at 2.84 Å, 2 Ca at 3.15 Å and 1 Na at 3.19 Å"}, "lowest_mixture_of_other_formulas": [{"formula": "CaI2", "space_group": "P-3m1", "share_of_atoms": 0.429, "formation_energy_eV_per_atom": -1.849, "structure_is_from": "the Materials Project"}, {"formula": "LiI", "space_group": "Fm-3m", "share_of_atoms": 0.286, "formation_energy_eV_per_atom": -1.365, "structure_is_from": "the Materials Project"}, {"formula": "NaI", "space_group": "Fm-3m", "share_of_atoms": 0.286, "formation_energy_eV_per_atom": -1.472, "structure_is_from": "the Materials Project"}], "energy_above_that_mixture_meV_per_atom": 14}, "notes_on_the_results": {"notes": ["Through its 6 I, Na shares edges with 2 Na and 4 Ca, and corners with 6 Li. Through its 4 I, Li shares corners with 6 Na and 6 Ca. Through its 6 I, Ca shares edges with 4 Na and 2 Ca, and corners with 6 Li.", "No moments survive from a start with parallel spins.", "The band gap is direct, at Γ."], "on_the_method": {"known_error": "On compounds with a large volume per atom in our tests, it missed measured formation enthalpies by 0.06 eV per atom and volumes by 1.7% on average. Its competing phases and elements may have used any of our builds. Put on one zero, their energies agreed within 0.13 meV per atom in nine of ten, but about one magnetic run in fifty ended in another state."}}, "run_times": {"relaxation_and_ground_state": ["The learned potential PET-MAD, first guess at the structure, which DFT may not use (14 atoms): 12 s on 4 vCPUs (Intel Xeon).", "Our DFT code, r²SCAN+rVV10 single point, 2 runs (14 atoms): 14 s (3×3×3 k-mesh, spin-polarised) and 20 s (16 k-points) on 4 vCPUs.", "Our DFT code, r²SCAN+rVV10 relaxation, 2 runs (14 atoms): 6 s (3×3×3 k-mesh, 6 steps) and 15 s (72 k-points, 2 steps) on 16 vCPUs.", "Our DFT code, r²SCAN+rVV10 single point with band energies (14 atoms, 3×3×3 k-mesh, bands at 55 k-points): 21 s on 16 vCPUs (Intel Xeon).", "Our DFT code, r²SCAN+rVV10 single point with band energies (14 atoms, 3×3×3 k-mesh, bands at 4 k-points): 10 s on 4 vCPUs (AMD EPYC).", "Our DFT code, r²SCAN+rVV10+SOC single point with band energies, 2 runs (14 atoms, 16 k-points): 24 s (bands at 10 k-points) and 45 s (with a search for the band edges over many further k-points) on 16 vCPUs (Intel Xeon).", "Together these used 33 vCPU-minutes."]}}